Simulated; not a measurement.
{"formula": "B0.933Ru0.067As", "space_group": "F-43m", "property": "random alloy", "of": {"alloy": "B1-xRuxAs", "x": 0.067}, "method": {"name": "r²SCAN on a special quasirandom cell of 60 atoms, at 0 K and without the entropy of mixing; the gap is HSE06's without spin–orbit coupling, from that cell's highest filled level to its lowest empty one", "program": "The DFT code, and icet 4.0 for the arrangement", "known_error": "In our tests on 13 compounds of Ru, Rh or Os without moments, to which it gave under 2.3 eV, HSE06's gap was always wider than the measured one, by 0.35 eV on average."}, "notes": ["The gap is that of one small arrangement, whose outermost levels may lie on a few atoms, so it can differ in a larger cell.", "B and Ru differ by an odd number of valence electrons. The cell has no spin and no defect to compensate that, where a real alloy may trap or compensate its carriers.", "In our tests two codes' mixing energies differed by up to 1.3 meV per atom, which here would be 0.04 eV in the interaction parameter.", "The cell holds only 2 Ru atoms, so it is a rough stand-in for a random alloy.", "The distances are means over each shared site's 4 nearest atoms."], "caution": "Some of these results are doubtful; see the notes after them.", "structure": {"cell": {"a": 4.834}, "sites": [[{"B": 0.933, "Ru": 0.067}, "4a", 0, 0, 0], ["As", "4c", 0.25, 0.25, 0.25]], "relaxed_in": "r²SCAN", "starting_structure": "one between the relaxed BAs and RuAs, both begun in the structure of BAs, which is a measured one from the Crystallography Open Database"}, "values": {"band_gap_eV": 0.79, "mixing_energy_meV_per_atom": 66.3, "interaction_parameter_eV_per_shared_site": 2.13, "formation_energy_eV_per_atom": -0.027, "density_g_per_cm3": 5.4, "volume_Å3_per_atom": 14.12, "volume_above_vegards_law_percent": 0.4, "mean_nearest_neighbour_distances_Å": {"B–As": 2.08, "Ru–As": 2.3}}, "ground_state": {"method": "r²SCAN", "program": "dft", "energy_above_hull_meV_per_atom": 133}, "notes_on_the_results": {"notes": ["By a learned potential, RuAs would distort in this structure and gain 176 meV per atom. Its energy and volume leave that out, while the alloy's cell was free to distort, so the mixing energy may be too low, and the departure from Vegard's law may be the distortion's.", "Among measured and predicted phases the hull is of B6As (R-3m), As and RuAs2 (Pnnm), and lies 67 meV per atom below the end members in this structure, from which the mixing energy is taken.", "Neither end member was found to have moments, and the cell was calculated without spin. Another cell, which was started with parallel spins on Ru, gave a mixing energy of 68.3 meV per atom, at x = 0.0667.", "The structure is the supercell's average, in BAs's symmetry, and the atoms lie up to 0.44 Å from its sites. A learned potential took the relaxation's first steps, and DFT finished it.", "The formation energy is relative to α-rhombohedral B, hcp Ru and black As (not its usual form)."]}, "run_times": {"this_property": ["r²SCAN single point, 2 runs (2 atoms): 2 s (7×7×7 k-mesh, spin-polarised) and 3 s (11×11×11 k-mesh) on 4 vCPUs (AMD EPYC).", "r²SCAN relaxation (2 atoms, 7×7×7 k-mesh, 4 steps): 3 s on 4 vCPUs (Intel Xeon 6975P-C).", "r²SCAN single point with band energies, 2 runs (2 atoms, 7×7×7 k-mesh): 2 s (bands at 8 k-points) and 5 s (bands at 73 k-points) on 4 vCPUs (AMD EPYC).", "The learned potential PET-MAD, first guess at the structure, which DFT may not use (2 atoms): 17 s on 4 vCPUs (AMD EPYC).", "r²SCAN single point, 9 runs: from 4 s (2 atoms, 5×5×5 k-mesh, spin-polarised) to 12 s (2 atoms, 11×11×11 k-mesh, spin-polarised, light settings) on 4 vCPUs (Intel Xeon), summing to 63 s.", "r²SCAN single point, 2 runs (60 atoms, 210 k-points): 2.4 min and 8.1 min (spin-polarised) on 16 vCPUs (AMD EPYC).", "r²SCAN relaxation, 5 runs (2 atoms): from 6 s (1,024 k-points, 2 steps) to 21 s (17×17×17 k-mesh, 4 steps) on 4 vCPUs (Intel Xeon), summing to 53 s.", "r²SCAN relaxation, 2 runs (60 atoms, 60 k-points): 2.5 min (4 steps) and 4.1 min (spin-polarised, 5 steps) on 16 vCPUs (AMD EPYC).", "r²SCAN single point with band energies (2 atoms, 10×10×10 k-mesh, bands at 177 k-points): 11 s on 4 vCPUs (Intel Xeon).", "r²SCAN single point with band energies, 4 runs (60 atoms, 36 k-points): from 37 s (bands at 15 k-points) to 5.2 min (bands at 81 k-points) on 16 vCPUs, summing to 9.6 min.", "The learned potential PET-OMat, relaxations of the shaken end members, with the choice of their supercell (60 atoms): 68 s on 4 vCPUs (Intel Xeon).", "icet and the learned potential PET-OMat, search for a special quasirandom structure, and its relaxation to start DFT from (60 atoms): 20 s on 4 vCPUs (Intel Xeon).", "r²SCAN relaxation, unconverged, 2 runs (60 atoms, 60 k-points): 2.8 min (7 steps) and 8.5 min (6 steps) on 16 vCPUs.", "HSE06 single point with band energies (60 atoms, 8 k-points, bands at 6 k-points): 8.0 min on 32 vCPUs (Intel Xeon).", "Together these used 15 vCPU-hours.", "Its runs, timed or not, include those on its pure end members."]}}